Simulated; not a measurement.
{"formula": "Zr10CuSn7", "space_group": "P-31m", "property": "relaxed structure and formation energy", "method": {"name": "r²SCAN", "program": "dft", "known_error": "On alloys and other crystals with few anions or none in our tests, it missed measured formation enthalpies by 0.05 eV per atom and volumes by 1.5% on average. Its competing phases and elements may have used any of our builds. Put on one zero, their energies agreed within 0.13 meV per atom in nine of ten, but about one magnetic run in fifty ended in another state."}, "notes": ["A learned potential took the relaxation's first steps, and DFT finished it. No distortion of lower symmetry was looked for, except any that an order of spins or orbitals brings, so the crystal may be unstable against one.", "The values with spin–orbit coupling rest on a further run, with no atom moved. All the others leave it out.", "The hull is built from a list of measured and predicted phases of these elements, in the same method. Most of those were relaxed by a learned potential and then loosely by DFT, which in a few left the potential's cell as it was.", "In our tests the cohesive energies of 22 transition metals missed by 0.4 eV per atom on average, and a compound carries its elements' errors in proportion.", "The states at the Fermi level are averaged over about 0.1 eV.", "A label such as Zr1 counts that element's sites, in the structure's order.", "The formation energy is relative to ω-Zr (lower in r²SCAN than its usual form), fcc Cu and grey Sn.", "Our list of phases has no other structure of this formula, so none was compared.", "r²SCAN puts grey tin, the reference for Sn, about 0.1 eV per atom too far below white tin, the metal (against the real difference in Mehl et al., arXiv:2010.07168). So a metal's formation energy can be about 0.1 eV too high for each Sn atom, as our fit to measured intermetallics also finds, with a wide scatter. That changes its energy above the hull only where elemental Sn is a competing phase."], "structure": {"cell": {"a": 8.728, "c": 5.919}, "sites": [["Zr", "2c", "1/3", "2/3", 0], ["Zr", "2d", "1/3", "2/3", 0.5], ["Zr", "6k", 0.2709, 0, 0.2381], ["Cu", "1a", 0, 0, 0], ["Sn", "1b", 0, 0, 0.5], ["Sn", "6k", 0.3863, 0, 0.746]], "relaxed_in": "r²SCAN", "before_relaxation": {"source": "a guess, made by putting other elements into another crystal's structure, and relaxing or resizing it with learned potentials", "space_group": "P-31m", "cell": {"a": 8.734, "c": 5.898}, "sites": [["Zr", "2c", "1/3", "2/3", 0], ["Zr", "2d", "1/3", "2/3", 0.5], ["Zr", "6k", 0.2727, 0, 0.2388], ["Cu", "1a", 0, 0, 0], ["Sn", "1b", 0, 0, 0.5], ["Sn", "6k", 0.3853, 0, 0.7465]]}}, "values": {"formation_energy_eV_per_atom": -0.638, "energy_above_hull_meV_per_atom": 0, "cohesive_energy_eV_per_atom": 5.28, "band_gap_eV": 0.0, "states_at_fermi_level_per_eV_per_atom": 0.56, "unenhanced_sommerfeld_coefficient_mJ_per_K2_per_mol_of_atoms": 1.32, "density_g_per_cm3": 7.68, "volume_Å3_per_atom": 21.69, "magnetic_order": "none", "formation_energy_with_spin_orbit_eV_per_atom": -0.64, "band_gap_with_spin_orbit_eV": 0.0, "states_at_fermi_level_with_spin_orbit_per_eV_per_atom": 0.56, "dimensions_of_bonding": 3, "is_polar": false, "nearest_neighbours_Å": {"Zr–Cu": 2.75, "Zr–Sn": 2.83, "Zr–Zr": 2.96}, "neighbours": {"Zr1": "8 Zr (2 at 2.96 and 6 at 3.51 Å) and 6 Sn at 3.10 Å", "Zr2": "8 Zr (2 at 2.96 and 6 at 3.57 Å) and 6 Sn at 3.07 Å", "Zr3": "1 Cu at 2.75 Å, 6 Sn at 2.83 to 3.17 Å and 6 Zr (2 at 3.51, 2 at 3.57 and 2 at 3.68 Å)", "Cu": "6 Zr at 2.75 Å and 2 Sn at 2.96 Å", "Sn1": "6 Zr at 2.83 Å and 2 Cu at 2.96 Å", "Sn2": "9 Zr at 2.99 to 3.17 Å and 3 Sn (1 at 3.52, 1 at 3.60 and 1 at 3.67 Å)"}, "lowest_mixture_of_other_formulas": [{"formula": "Zr5Sn4", "space_group": "P6_3/mcm", "share_of_atoms": 0.5, "formation_energy_eV_per_atom": -0.65, "structure_is_from": "the Materials Project"}, {"formula": "Zr5CuSn3", "space_group": "P6_3/mcm", "share_of_atoms": 0.5, "formation_energy_eV_per_atom": -0.595, "structure_is_from": "the Materials Project"}], "energy_above_that_mixture_meV_per_atom": -16}, "notes_on_the_results": {"notes": ["The relaxed crystal is itself among the listed phases, one built by analogy with a form of Hf₁₀CuSn₇.", "No lower state came from starting with parallel or opposed spins."]}, "run_times": {"relaxation_and_ground_state": ["The learned potential PET-MAD, first guess at the structure, which DFT may not use (18 atoms): 12 s on 4 vCPUs (Intel Xeon).", "r²SCAN single point, 2 runs (18 atoms): 21 s (96 k-points, light settings) and 38 s (36 k-points, spin-polarised) on 4 vCPUs (AMD EPYC).", "r²SCAN single point, 9 runs: from 8 s (18 atoms, 96 k-points, spin-polarised, light settings) to 87 s (36 atoms, 48 k-points, spin-polarised, light settings) on 16 vCPUs, summing to 3.9 min.", "r²SCAN relaxation (18 atoms, 175 k-points, 4 steps): 17 s on 16 vCPUs (AMD EPYC).", "r²SCAN single point with band energies (18 atoms, 175 k-points, bands at 90 k-points): 22 s on 16 vCPUs (AMD EPYC).", "r²SCAN single point with density of states (18 atoms, 80 k-points, 640-point k-mesh for the density of states): 16 s on 16 vCPUs (AMD EPYC).", "r²SCAN+SOC single point with density of states (18 atoms, 80 k-points, 640-point k-mesh for the density of states): 63 s on 16 vCPUs (AMD EPYC).", "Together these used 99 vCPU-minutes."]}}